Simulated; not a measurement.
{"material": "amorphous SiO₂/largely crystalline HfO₂ with an oxide layer of 75% Sc and 25% Ag", "family": "dipole layers between amorphous silica and largely crystalline hafnia", "design": {"dopant": "Sc", "codopant": "Ag", "share": 25}, "added_cations_1e14_per_cm2": {"Ag": 1.81, "Sc": 5.44}, "method": "Learned potentials made this structure. NEP89 quenched the two films, and PET-MAD relaxed them, and then, with every mass set to 25 u, melted the middle of the stack at 5000 K, held it at 3200 K for 4.5 ps, cooled it to 1400 K in 9 ps and then to 100 K, and relaxed it. r²SCAN at 500 eV (PAW, Γ point, dipole correction) then relaxed it for up to 12 steps, towards 0.12 eV/Å. Atoms tagged 0 stayed where the potentials put them, and those tagged 2 moved as one body. The undoped stacks' and crystalline oxides' values were calculated beforehand in the DFT code, with the same PAW files. A threshold shift is the vacuum step of a blank, which is the same stack with a layer of HfO₂, less this stack's.", "check_against_measurements": "This method missed its check: for six elements, differences between mean shifts were 0.32 V off, where 0.25 was allowed and predicting no change gives 0.44. That supports a large change's direction, and not its size. The other quantities are unchecked. No measured shift was compared for Ag. Measured with Sc alone, in other stacks: −0.05 V for a whole film of its oxide, with fixed charge taken out (Adachi et al., ECS Transactions 11(4), 157, 2007).", "limits": "There is no silicon channel, gate metal or fixed charge, and the layer was put at the interface by hand. The potentials have no explicit long-range electrostatics. PET-MAD's energies favour large dipoles more than r²SCAN's do, so it probably exaggerates differences between layers. The slab's free faces can set its gap. The melt's height is fixed by an assumed volume for each oxide, which the added thickness mostly repeats.", "note": "This is one small glass. Its step scatters from glass to glass by 0.6 to 1.2 V, depending on the layer, so only the mean of many is a prediction. A state's shares are as the DFT code divides it among the atoms, and another division would give other shares.", "zero_of_the_shifts": "The blank only adds HfO₂ to HfO₂, which should shift nothing, yet its vacuum step lies 0.26 ± 0.05 V from that of the stack with no layer, for an unknown cause. So the zero of these shifts is unsure by about that much, and those from the blank were mostly more negative than the measured ones.", "threshold_shift_of_all_cells_V": {"mean": -0.388, "standard_error": 0.074, "cells": 125, "mean_from_the_stack_with_no_layer": -0.122}, "r2SCAN": {"vacuum_step_hafnia_less_silica_eV": -0.787, "slab_gap_eV": 3.005, "highest_filled_state_shares": {"O": 0.54, "Si": 0.0, "Hf": 0.02, "Sc": 0.01, "Ag": 0.42}, "lowest_empty_state_shares": {"O": 0.38, "Si": 0.02, "Hf": 0.08, "Sc": 0.14, "Ag": 0.38}, "threshold_shift_V": 0.02, "largest_force_left_eV_per_angstrom": 0.041, "dopants": {"Ag": {"effective_coordination_number": 3.72, "oxygen_bond_angstrom": 2.388, "share_of_its_oxygens_on_Si": 0.67, "share_of_its_oxygens_on_Hf": 0.56}, "Sc": {"effective_coordination_number": 4.87, "oxygen_bond_angstrom": 2.07, "share_of_its_oxygens_on_Si": 0.64, "share_of_its_oxygens_on_Hf": 0.32}}, "Si_O_Si_bridges": 40, "oxygens_on_one_Si": 16, "O_O_bonds": 0}, "structure_from_the_learned_potentials": {"cell_angstrom": [10.5, 10.5, 29.0], "elements": "O Si Si O O Si Si O O Si O O O O O O Si Si O O O O O Si O O O O O Si O O Si Si Si O O O O O Si O Si O O Si O Si O O O O O O Si Si Si O Si O Si O O O O O Si Si Si O O O O O Hf O O O O O Hf O Hf O Hf O O O O Hf O O O O O Hf O Hf Hf O Hf O O Hf Hf O O O O Hf O O Hf O O Hf Hf O Hf Hf O Hf Hf O O O Hf O O O O Hf O Hf O O Hf Hf O O O O O O Sc Sc O O O O Sc Ag Sc O O Sc Ag O O O Sc O", "tags": "100010010110110111110011000011111010011100101100100110011100101100100111222212212121221211222221122221211212112212211212111111212112211222111111111111111111111111", "positions_angstrom": [[1.923, 6.254, 10.608], [0.858, 0.258, 6.744], [0.683, 7.931, 6.396], [0.767, 7.976, 8.026], [4.032, 1.505, 9.389], [5.648, 7.048, 6.65], [1.409, 3.101, 6.809], [5.911, 7.599, 12.283], [6.904, 7.275, 5.598], [1.22, 1.546, 12.207], [0.303, 0.185, 12.133], [8.52, 2.298, 8.271], [2.465, 1.417, 13.203], [4.928, 0.29, 11.643], [2.857, 6.079, 8.115], [1.015, 4.42, 16.95], [3.214, 8.427, 14.051], [5.266, 0.667, 10.121], [9.316, 5.157, 12.108], [2.826, 4.511, 14.842], [10.346, 3.455, 6.55], [1.143, 9.414, 5.862], [0.258, 2.778, 12.61], [9.907, 9.456, 11.585], [4.306, 6.373, 5.994], [8.108, 4.556, 7.05], [7.948, 8.412, 7.682], [8.141, 2.042, 5.798], [0.159, 7.112, 15.409], [7.671, 2.617, 9.607], [8.479, 3.273, 13.92], [2.036, 8.828, 10.221], [5.433, 6.128, 11.881], [8.178, 8.204, 6.062], [9.104, 7.084, 16.01], [1.36, 10.481, 8.266], [1.685, 6.778, 5.868], [1.795, 1.861, 10.716], [5.902, 9.733, 9.513], [1.942, 9.321, 14.543], [8.206, 0.493, 6.352], [6.148, 6.028, 7.798], [9.782, 3.882, 13.243], [6.993, 0.261, 7.446], [2.843, 7.795, 12.576], [1.828, 7.691, 11.36], [1.627, 2.932, 8.396], [8.802, 3.104, 6.875], [10.026, 9.432, 9.946], [5.395, 8.51, 7.38], [6.852, 3.969, 9.301], [8.432, 9.305, 12.136], [4.51, 6.171, 10.495], [9.749, 0.4, 6.866], [2.838, 5.842, 6.521], [2.709, 2.525, 9.584], [8.175, 4.866, 10.951], [4.701, 5.429, 13.174], [6.639, 9.308, 8.115], [1.596, 1.596, 6.176], [4.422, 4.482, 14.486], [2.412, 4.269, 6.236], [6.756, 5.2, 11.627], [6.649, 1.53, 10.114], [9.667, 7.594, 5.872], [8.064, 9.692, 5.357], [3.168, 5.626, 9.72], [0.899, 9.18, 9.117], [7.376, 5.182, 8.367], [8.379, 5.777, 9.556], [5.011, 2.991, 14.064], [3.283, 4.016, 9.913], [4.684, 6.603, 21.832], [4.354, 8.352, 23.643], [3.205, 10.102, 23.217], [7.162, 4.853, 23.596], [8.498, 5.074, 19.698], [9.607, 8.355, 23.64], [7.205, 10.106, 21.637], [3.462, 9.945, 17.626], [0.541, 1.353, 22.11], [8.703, 5.912, 17.048], [5.798, 4.852, 22.118], [8.411, 8.144, 19.603], [3.208, 3.102, 23.214], [1.91, 4.858, 23.593], [5.963, 4.879, 19.93], [7.211, 6.597, 21.635], [8.907, 10.482, 18.721], [7.235, 10.024, 19.535], [4.681, 3.103, 21.824], [4.68, 10.105, 21.832], [9.932, 6.606, 21.827], [1.909, 1.353, 23.583], [9.606, 4.858, 23.643], [2.207, 10.212, 19.502], [3.232, 8.321, 19.695], [8.461, 6.603, 23.22], [5.796, 1.355, 22.122], [9.604, 1.348, 23.638], [8.459, 3.104, 23.225], [3.22, 6.581, 17.716], [1.956, 3.107, 21.63], [2.333, 2.996, 19.553], [4.689, 4.863, 18.036], [7.211, 3.103, 21.639], [3.547, 1.314, 19.45], [9.932, 3.107, 21.835], [1.022, 1.415, 19.947], [1.995, 10.459, 16.131], [9.925, 10.103, 21.822], [7.165, 8.352, 23.589], [9.918, 4.735, 18.205], [1.956, 10.1, 21.63], [1.96, 6.602, 21.63], [7.308, 3.218, 19.458], [7.216, 6.564, 19.538], [4.35, 1.357, 23.643], [4.618, 8.305, 18.301], [3.208, 6.602, 23.218], [5.85, 6.649, 17.974], [4.797, 1.33, 17.528], [1.995, 6.57, 19.451], [8.881, 8.524, 16.713], [0.789, 4.699, 19.849], [8.274, 7.006, 14.601], [0.546, 4.857, 22.116], [5.131, 4.906, 15.904], [1.912, 8.355, 23.587], [5.771, 3.154, 18.136], [0.762, 8.476, 20.045], [8.459, 10.102, 23.219], [7.162, 1.357, 23.598], [9.95, 8.795, 18.464], [5.894, 8.307, 19.991], [4.352, 4.848, 23.638], [0.545, 8.356, 22.112], [5.794, 8.354, 22.118], [0.498, 6.802, 18.12], [6.475, 1.371, 19.963], [3.312, 4.848, 19.59], [3.597, 1.247, 15.802], [5.884, 9.942, 18.014], [3.379, 7.252, 15.137], [4.326, 0.981, 13.678], [2.053, 3.006, 15.954], [0.282, 7.986, 11.994], [0.871, 1.484, 15.916], [6.512, 0.62, 13.758], [8.848, 3.065, 18.243], [9.908, 6.668, 13.492], [7.482, 10.081, 15.984], [6.383, 9.497, 12.551], [8.569, 3.257, 10.794], [0.123, 4.936, 14.126], [6.897, 2.328, 14.633], [5.996, 7.015, 15.052], [3.275, 3.115, 17.637], [4.518, 9.399, 13.94], [6.376, 1.462, 16.332], [1.871, 6.134, 16.05], [1.022, 9.908, 17.845]]}, "structure_after_r2SCAN": {"cell_angstrom": [10.5, 10.5, 29.0], "elements": "O Si Si O O Si Si O O Si O O O O O O Si Si O O O O O Si O O O O O Si O O Si Si Si O O O O O Si O Si O O Si O Si O O O O O O Si Si Si O Si O Si O O O O O Si Si Si O O O O O Hf O O O O O Hf O Hf O Hf O O O O Hf O O O O O Hf O Hf Hf O Hf O O Hf Hf O O O O Hf O O Hf O O Hf Hf O Hf Hf O Hf Hf O O O Hf O O O O Hf O Hf O O Hf Hf O O O O O O Sc Sc O O O O Sc Ag Sc O O Sc Ag O O O Sc O", "tags": "100010010110110111110011000011111010011100101100100110011100101100100111222212212121221211222221122221211212112212211212111111212112211222111111111111111111111111", "positions_angstrom": [[2.056, 6.293, 10.65], [0.858, 0.258, 6.744], [0.683, 7.931, 6.396], [0.767, 7.976, 8.026], [4.14, 1.583, 9.228], [5.648, 7.048, 6.65], [1.409, 3.101, 6.809], [6.065, 7.776, 11.991], [6.904, 7.275, 5.598], [1.381, 1.584, 12.145], [0.44, 0.24, 12.147], [8.52, 2.298, 8.271], [2.593, 1.54, 13.184], [4.898, 0.388, 11.545], [2.857, 6.079, 8.115], [1.347, 4.622, 16.83], [3.463, 8.59, 13.943], [5.3, 0.726, 10.043], [9.502, 5.256, 11.976], [3.094, 4.764, 14.756], [10.346, 3.455, 6.55], [1.143, 9.414, 5.862], [0.439, 2.873, 12.384], [10.044, 9.496, 11.643], [4.306, 6.373, 5.994], [8.108, 4.556, 7.05], [7.948, 8.412, 7.682], [8.141, 2.042, 5.798], [0.35, 7.169, 15.302], [7.707, 2.647, 9.619], [8.724, 3.416, 13.774], [2.098, 8.849, 10.16], [5.586, 6.281, 11.733], [8.178, 8.204, 6.062], [9.346, 7.298, 15.984], [1.36, 10.481, 8.266], [1.685, 6.778, 5.868], [1.981, 1.762, 10.648], [5.935, 9.76, 9.511], [2.176, 9.444, 14.45], [8.206, 0.493, 6.352], [6.148, 6.028, 7.798], [10.025, 3.983, 13.073], [6.993, 0.261, 7.446], [3.07, 7.946, 12.482], [1.979, 7.758, 11.346], [1.627, 2.932, 8.396], [8.802, 3.104, 6.875], [10.067, 9.442, 9.999], [5.395, 8.51, 7.38], [6.852, 3.969, 9.301], [8.595, 9.33, 12.25], [4.635, 6.188, 10.372], [9.749, 0.4, 6.866], [2.838, 5.842, 6.521], [2.787, 2.541, 9.516], [8.304, 4.941, 10.903], [4.869, 5.686, 13.063], [6.639, 9.308, 8.115], [1.596, 1.596, 6.176], [4.665, 4.701, 14.346], [2.412, 4.269, 6.236], [6.906, 5.319, 11.586], [6.722, 1.53, 10.135], [9.667, 7.594, 5.872], [8.064, 9.692, 5.357], [3.241, 5.647, 9.701], [0.899, 9.18, 9.117], [7.376, 5.182, 8.367], [8.435, 5.794, 9.477], [5.19, 3.213, 13.848], [3.321, 4.035, 9.884], [5.158, 6.828, 21.638], [4.828, 8.577, 23.448], [3.68, 10.327, 23.023], [7.637, 5.078, 23.402], [8.944, 5.242, 19.654], [10.081, 8.58, 23.446], [7.68, 10.331, 21.443], [3.876, 10.175, 17.44], [1.016, 1.578, 21.916], [8.99, 6.309, 17.239], [6.272, 5.077, 21.924], [8.87, 8.384, 19.457], [3.682, 3.327, 23.02], [2.385, 5.083, 23.399], [6.416, 5.128, 19.696], [7.686, 6.822, 21.441], [9.346, 10.726, 18.556], [7.671, 10.249, 19.351], [5.156, 3.328, 21.63], [5.154, 10.33, 21.638], [10.407, 6.831, 21.633], [2.383, 1.578, 23.389], [10.08, 5.083, 23.449], [2.663, 10.425, 19.319], [3.697, 8.55, 19.516], [8.936, 6.828, 23.026], [6.271, 1.58, 21.927], [10.078, 1.573, 23.444], [8.934, 3.329, 23.031], [3.66, 6.777, 17.57], [2.43, 3.332, 21.436], [2.796, 3.199, 19.37], [5.113, 5.081, 17.85], [7.686, 3.328, 21.444], [4.006, 1.533, 19.274], [10.406, 3.332, 21.64], [1.48, 1.637, 19.754], [2.338, 10.68, 15.964], [10.4, 10.328, 21.628], [7.639, 8.577, 23.394], [10.317, 4.955, 18.141], [2.43, 10.325, 21.435], [2.435, 6.827, 21.436], [7.709, 3.435, 19.278], [7.72, 6.771, 19.28], [4.825, 1.582, 23.448], [5.077, 8.534, 18.116], [3.682, 6.827, 23.024], [6.274, 6.874, 17.749], [5.156, 1.548, 17.316], [2.464, 6.803, 19.281], [9.263, 8.806, 16.55], [1.229, 4.952, 19.684], [8.43, 7.06, 14.657], [1.021, 5.082, 21.921], [5.479, 5.059, 15.718], [2.387, 8.58, 23.393], [6.156, 3.34, 17.967], [1.217, 8.688, 19.842], [8.934, 10.327, 23.025], [7.636, 1.582, 23.403], [10.369, 9.047, 18.3], [6.365, 8.505, 19.776], [4.827, 5.073, 23.443], [1.02, 8.581, 21.918], [6.268, 8.579, 21.924], [1.011, 7.04, 17.883], [6.929, 1.59, 19.793], [3.755, 5.049, 19.418], [3.907, 1.462, 15.611], [6.311, 10.184, 17.833], [3.704, 7.451, 15.047], [4.524, 1.198, 13.518], [2.339, 3.221, 15.802], [0.458, 8.054, 12.027], [1.18, 1.679, 15.811], [6.655, 0.889, 13.453], [9.236, 3.317, 18.043], [10.034, 6.731, 13.459], [7.861, 10.312, 15.748], [6.492, 9.654, 12.419], [8.633, 3.319, 10.764], [0.377, 5.017, 13.952], [7.088, 2.548, 14.383], [6.169, 7.325, 14.993], [3.652, 3.317, 17.436], [4.768, 9.564, 13.825], [6.689, 1.66, 16.081], [2.169, 6.383, 16.03], [1.445, 10.138, 17.695]]}, "run_times": ["melt and quench of 2 cells with the learned potential PET-MAD, 64 runs (162 atoms): 1,986 to 4,595 s each on 4 vCPUs (AMD EPYC, Intel Xeon).", "r²SCAN relaxation, 125 runs (162 atoms): 136 to 668 s each on 16 vCPUs (AMD EPYC, Intel Xeon).", "HSE06 single point, 4 runs (162 atoms): 524 to 683 s each on 16 vCPUs (AMD EPYC)."]}